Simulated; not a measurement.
{"formula": "SrCu2O4", "space_group": "I4_1/a", "property": "point defect", "of": {"defect": "Sr vacancy"}, "method": {"name": "HSE06 supercell at one k-point, with the atoms held where r²SCAN left them after a search in PBEsol, and corrected for its size", "program": "VASP 6.6.1, with our DFT code for the band gap and the permittivities, and pydefect 0.10.1 for the correction"}, "notes": ["Charges from +2 to −2 were calculated, in a supercell of 70 atoms whose images lie 9.5 Å apart. There, at one mean-value k-point, away from Γ, VASP relaxed 38 defect structures with PBEsol, and then, with r²SCAN, the best at each charge that the defect held. A relaxation stops, often at its first step in the second functional, once it is predicted to gain under 4 meV more in the first or 8 meV in the second, and that gain is counted. One that runs out of steps may have up to 50 meV left. The size correction (after Kumagai and Oba) uses a static permittivity of 9.6 to 14.7 by axis.", "At a charge of 0 or above, the vacancy's holes can bond the anions around it in many ways. So further starting structures brought those anions together, or moved one towards the empty site. The most promising new structures, if any, were also relaxed in r²SCAN, and count where it finds them clearly lower. A still lower one isn't ruled out.", "Only the nearest neighbours are listed, so longer bonds may be left out.", "The remaining notes are on the crystal's structure and ground state.", "In our tests on oxides and fluorides of Cu or Ag that is beyond divalent, the gap in r²SCAN was typically 45 to 65% narrower than HSE06's, which may itself be too wide."], "caution": "Some of these results are doubtful; see the notes after them.", "values": {"host_band_gap_eV": 2.31, "stable_charges": null, "transition_levels": [{"charges": "+2/0", "above_valence_band_eV": null, "below_conduction_band_eV": null}, {"charges": "0/-2", "above_valence_band_eV": 1.26, "below_conduction_band_eV": 1.05}]}, "structure": {"origin_choice": 2, "cell": {"a": 5.954, "c": 9.464}, "sites": [["Sr", "4a", 0, 0.25, 0.125], ["Cu", "8d", 0, 0, 0.5], ["O", "16f", 0.1426, 0.0103, 0.3283]], "relaxed_in": "r²SCAN", "starting_structure": "a calculated one, made by putting other elements into a structure from the Materials Project or the Crystallography Open Database and relaxing it with the learned potential PET-OMat"}, "ground_state": {"method": "r²SCAN", "program": "our DFT code", "energy_above_hull_meV_per_atom": 0, "magnetic_order": "none"}, "notes_on_the_results": {"notes": ["VASP then ran HSE06 on five of the defect's structures and on the perfect cell, with the atoms held. Those are the states that were stable in r²SCAN or might become so, and the hybrid hasn't tested any other charge. The valence-band top is the perfect cell's highest level, moved by r²SCAN's step from its k-point to the true top, and the gap of 2.3 eV is HSE06's by our DFT code.", "As the Fermi level rises through the gap, the defect's charge seems to go from +2 to 0, then −2. (+2/0) isn't settled: at a charge of +1, no state was found that holds its electron, but with a calculated band mass of 6.2 free-electron masses that would be bound too tightly for a hydrogen-like model. Whatever that state's energy, the charges +2 and 0 cross 0.75 eV above the valence-band top and 1.56 eV below the conduction-band bottom. The charge of 0 may not be stable at all, since the state at a charge of +1 may lie lower. (0/−2) lies 1.26 eV above the valence-band top and 1.05 eV below the conduction-band bottom. It takes more than one electron at once (negative U), and there the charge −1 lies 0.24 eV higher.", "Counting from the valence-band top, the study from r²SCAN's energies, in the same gap, has (+2/0) unsettled at 0.77 eV; (0/−2) at 1.25 eV.", "At a charge of −2, its 8 nearest O (at first 2.54 to 2.60 Å away) move about 0.15 Å outwards. At a charge of 0, one O atom nearby moves 1.1 Å towards the site, and then has 1 O at 1.42 Å, while one other O atom moves 0.8 Å towards the site. At a charge of +2, one O atom nearby moves 1.1 Å towards the site, and then has 1 O at 1.42 Å, while 3 other O atoms move 0.8 to 1.1 Å towards the site, and 4 atoms have between them formed 2 O–O bonds of 1.42 Å.", "At a charge of 0, HSE06 leaves a force of 1.6 eV/Å, net of any in the perfect cell, on an atom, so that state might gain up to some tenths of an eV by relaxing.", "The study in r²SCAN has these doubts, which the hybrid hasn't tested. With the Fermi level at the valence-band top, Cu on Sr's site and a distant vacancy of Cu together cost 1.5 eV less, so there this vacancy may turn into such a pair."], "on_the_method": {"known_error": "This sort of defect wasn't checked systematically, but donors' levels deeper than 0.1 eV were 0.3 eV from measured ones on average, and anion vacancies' 0.5 eV."}}, "run_times": {"this_property": ["Our DFT code, r²SCAN single point (14 atoms, 4×4×4 k-mesh): 5 s on 4 vCPUs (Intel Xeon 6975P-C).", "Our DFT code, HSE06 single point with band energies (14 atoms, 5×5×5 k-mesh, bands at 1 k-point): 53 s on 16 vCPUs (Intel Xeon).", "Our DFT code, r²SCAN single point with band energies (14 atoms, 5×5×5 k-mesh, bands at 4 k-points): 5 s on 4 vCPUs (AMD EPYC).", "Our DFT code, r²SCAN DFPT Γ-point phonons, permittivity and Born charges with their ground state (14 atoms, 128 k-points, further k-points of its own for the field's response): 48 s on 16 vCPUs (Intel Xeon).", "pydefect, finite-size charge corrections, 39 runs: 1 to 4 s each on 4 vCPUs (AMD EPYC), summing to 84 s.", "Its runs, timed or not, include those on the perfect crystal, and the semilocal search for the defect's structures."]}}